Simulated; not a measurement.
{"material": "amorphous Zr₅₃Cu₂₆Al₂₁", "family": "amorphous metals", "design": {"base": "Zr", "second": "Al", "second_percent": 21, "third": "Cu", "third_percent": 26, "fourth": null, "fourth_percent": 0}, "nominal_atomic_percent": {"Al": 21.0, "Cu": 26.0, "Zr": 53.0}, "method": "The learned potential PET-MAD-S 1.6 cooled 6 melts of about 100 atoms (starting temperature 2100 to 2300 K) at 23 to 25 K/ps, with its pressure corrected to DFT's, to 45% of their starting temperature, and then to 300 K in a few ps. r²SCAN then relaxed each glass's atoms and volume at 0 K. So fast a quench leaves more disorder than a real glass has, and the composition may really crystallise or unmix. VASP then calculated the cells in r²SCAN at one k-point, without spin. A cell counts as relaxed if no force is over 0.15 eV/Å. For the moduli, our DFT code relaxed the atoms of each cell further, to a tolerance of 0.01 eV/Å, in r²SCAN at one k-point, at VASP's volume and with spin treated as in VASP. In the cells that gave moduli, no atom moved by more than 0.07 Å. Our DFT code then relaxed the atoms again under each of six strains, at ±1%. A cell gives no moduli if an atom then moves by over 0.15 Å. The cells that stay elastic may be stiffer than the others. A standard error from two or three cells can be far too small. One k-point is coarse for a metal, so a finer mesh could move the moduli either way. The moduli are Voigt's averages, an upper bound. Neighbours are counted within the mean of their solid-angle shells, and their means are over the atoms. The mean bond length averages each kind of bond's median. In the list of neighbours alone, the pairs of Zr with any metal are instead counted up to the first minimum in each pair's radial distribution function, pooled over our metallic glasses: 3.84 Å for Al–Zr, 3.82 Å for Cu–Zr and 4.18 Å for Zr–Zr. Those minima are broad, and cutoffs that were 0.1 Å shorter would lower the count around Zr by 2%. The longest of those pairs needn't touch. The solid-angle shells leave out a large atom's furthest neighbours, so the mean coordination number is under this list's average of 13.0, and the mean bond length is shorter than it would be over this list's pairs. Counts up to those minima weren't in the check against measurements. The formation energy is from the elements' crystals and molecules, whose runs had their own cutoff and k-meshes, with no correction.", "check_against_measurements": {"summary": "Against measurements on amorphous metals, this method's mean error, and its root-mean-square error in a change, were: density 3% high and 9% (31 cases); Young's modulus 9% low and 17% (58 cases, and 2 with no value). Over amorphous materials of all sorts, they were 1% high and 2% for 50 bond lengths, and 1% high and 13% for 53 coordination numbers. No formation energy or thermal conductivity was compared. Magnetisations were compared almost only for alloys rich in Fe, Co and Ni. The spins start parallel, so a dilute alloy can keep a moment here and really be no ferromagnet, as Co₄₅Y₅₅ did, with 0.12 T. Moduli for which DFT relaxed the atoms under strain, as here, weren't compared with measurements. In those that were, a learned potential proposed how the atoms shift, which relaxes them less fully, and so gives stiffer values. So this record's method is probably further below measured moduli, on average, than that comparison shows.", "properties": {"density": {"bar": "missed, with an error in a change of 9%, against a bar of 5.5% and 80% for predicting no change", "least_change_taken_as_resolved": "10%"}, "Young's modulus": {"bar": "unchecked", "least_change_taken_as_resolved": "22%"}}}, "density_g_per_cm3": {"mean": 6.269, "standard_error": 0.01, "cells": 6}, "youngs_modulus_gpa": {"mean": 73.958, "standard_error": 0.677, "cells": 3}, "mean_coordination": {"mean": 12.117, "standard_error": 0.044, "cells": 6}, "mean_bond_length_angstrom": {"mean": 2.977, "standard_error": 0.003, "cells": 6}, "formation_energy_ev_per_atom": {"mean": -0.178, "standard_error": 0.002, "cells": 6}, "reuss_lower_bound_on_youngs_modulus_gpa": 61.403, "neighbours": {"Al": {"Al": {"number": 1.159, "median_distance_angstrom": 2.809}, "Cu": {"number": 2.516, "median_distance_angstrom": 2.586}, "Zr": {"number": 7.929, "median_distance_angstrom": 3.003}}, "Cu": {"Al": {"number": 2.032, "median_distance_angstrom": 2.586}, "Cu": {"number": 2.051, "median_distance_angstrom": 2.574}, "Zr": {"number": 6.635, "median_distance_angstrom": 2.867}}, "Zr": {"Al": {"number": 3.142, "median_distance_angstrom": 3.003}, "Cu": {"number": 3.255, "median_distance_angstrom": 2.867}, "Zr": {"number": 8.314, "median_distance_angstrom": 3.291}}}, "notes_on_the_results": {"remarks": ["Cell 2 gave no elastic constants. An atom moved by over 0.15 Å under a strain of 1%, which doesn't count as elastic.", "Cell 3 gave no elastic constants. An atom moved by over 0.15 Å under a strain of 1%, which doesn't count as elastic.", "Cell 4 gave no elastic constants. An atom moved by over 0.15 Å under a strain of 1%, which doesn't count as elastic."]}, "run_times": ["tight r²SCAN relaxation in our DFT code, 6 runs (98 to 102 atoms): 44 to 136 s each on 16 vCPUs (AMD EPYC).", "r²SCAN relaxations in our DFT code at a strain of each sign, 21 runs (98 to 102 atoms): 62 to 181 s each on 16 vCPUs (AMD EPYC, Intel Xeon)."]}